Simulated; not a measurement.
{"material": "Ti(0001) on B-ended Ta₂B(001) (CuAl₂ structure)", "family": "metal films on borides", "design": {"metal": "Ti(0001)", "substrate": "Ta2B(001):B"}, "interface": "Ti(0001) on B-ended Ta₂B(001) (CuAl₂ structure)", "metal_structure": "hcp", "model": "A clean film on a clean face, at 0 K. It is strained to a common cell with at least six of its atoms to a layer, and never to a smaller one or a multiple of that, even where the two lattices match, so it usually meets the face at many different sites. The work of adhesion is the work to part them, or twice the metal's surface energy if that is less. The contact angle follows from it by the Young–Dupré equation.", "method": "r²SCAN+rVV10 with PAW at 450 eV, in the DFT code. The learned potential PET-MAD searched for the face's reconstruction and the film's placing, and DFT relaxed the lowest that it found, with the ceramic's lower half held and the film's outer layers rigid. There is no dipole correction. Each material's crystal and surface energy, and an insulator's band edges, were calculated once beforehand, and aren't among this design's timed runs.", "check_against_measurements": {"summary": "The work of adhesion was compared with published wetting, mostly read at second hand (Samsonov 1973, Passerone 2006 and 2007, and others). Nearly all is of liquid drops, whose works were divided by 0.78, the median ratio of the liquids' measured tensions to the calculated surface energies. On 18 pairs, changes were 1.21 J/m² off, against 1.36 for predicting none. All 18 were calculated to wet fully, though 13 were measured at over 90°, perhaps on oxidised faces. Each value is then twice the metal's surface energy, whatever the substrate. With one disputed pair, Cu on TiB₂, the method is no better than predicting no change. The height is unchecked. Those pairs are all on TiB₂, ZrB₂ and HfB₂, so the other borides are unchecked, as are films of Sb, Bi and compounds.", "properties": {"work of adhesion": {"bar": "missed, with an error in a change of 1.21 J/m² where at most 0.45 was allowed, and 55% of signs right where 80% were needed", "least_change_taken_as_resolved": "1.3 J/m²"}}}, "warnings": ["This face's ending names its highest atoms, or an ionic crystal's highest cation, which needn't make up its whole outer plane."], "work_of_adhesion_J_per_m2": 4.81, "work_to_part_J_per_m2": 5.27, "work_to_part_before_sides_relax_J_per_m2": 5.98, "work_to_part_by_PET_MAD_J_per_m2": 4.87, "given_back_as_sides_relax_J_per_m2": {"film": 0.31, "ceramic": 0.39}, "contact_angle_degrees": 0, "metal_surface_energy_J_per_m2": 2.4, "ceramic_surface_energy_mean_of_both_faces_J_per_m2": 3.34, "first_layer_above_highest_ceramic_atom_angstrom": 1.46, "first_layer_to_nearest_ceramic_atom": {"Ti–Ta": {"least_angstrom": 2.73, "mean_angstrom": 2.85, "film_atoms": 14, "film_atoms_near_the_least": 12, "near_means_within_angstrom": 0.35}, "Ti–B": {"least_angstrom": 2.15, "mean_angstrom": 2.37, "film_atoms": 14, "film_atoms_near_the_least": 10, "near_means_within_angstrom": 0.35}}, "in_the_top_angstrom_of_a_cell_of_the_bare_face": "2 B and 4 Ta", "area_angstrom2": 100.1, "film_principal_strains": [0.023, -0.059], "angle_as_laid_between_film_shortest_in_plane_bond_and_face_shortest_repeat_degrees": 0.0, "k_mesh": [5, 2, 1], "crystals": ["Ta₂B is indexed in I4/mcm, with a = 5.775 Å, c = 4.853 Å, as DFT relaxed it. It started from the Crystallography Open Database's entry 1511330, which PET-MAD relaxed first."], "structure_relaxed_by_PET_MAD": {"cell_angstrom": [[5.775, 0.0, 0.0], [0.0, 17.326, 0.0], [0.0, 0.0, 27.883]], "elements": ["Ta", "Ta", "Ta", "Ta", "Ta", "Ta", "Ta", "Ta", "Ta", "Ta", "Ta", "Ta", "B", "B", "B", "B", "B", "B", "Ta", "Ta", "Ta", "Ta", "Ta", "Ta", "Ta", "Ta", "Ta", "Ta", "Ta", "Ta", "B", "B", "B", "B", "B", "B", "Ta", "Ta", "Ta", "Ta", "Ta", "Ta", "Ta", "Ta", "Ta", "Ta", "Ta", "Ta", "B", "B", "B", "B", "B", "B", "Ta", "Ta", "Ta", "Ta", "Ta", "Ta", "Ta", "Ta", "Ta", "Ta", "Ta", "Ta", "B", "B", "B", "B", "B", "B", "Ti", "Ti", "Ti", "Ti", "Ti", "Ti", "Ti", "Ti", "Ti", "Ti", "Ti", "Ti", "Ti", "Ti", "Ti", "Ti", "Ti", "Ti", "Ti", "Ti", "Ti", "Ti", "Ti", "Ti", "Ti", "Ti", "Ti", "Ti", "Ti", "Ti", "Ti", "Ti", "Ti", "Ti", "Ti", "Ti", "Ti", "Ti", "Ti", "Ti", "Ti", "Ti", "Ti", "Ti", "Ti", "Ti", "Ti", "Ti", "Ti", "Ti", "Ti", "Ti", "Ti", "Ti", "Ti", "Ti"], "positions_angstrom": [[4.829, 1.934, 5.5], [4.829, 7.709, 5.5], [4.829, 13.484, 5.5], [0.947, 3.842, 5.5], [0.947, 9.617, 5.5], [0.947, 15.392, 5.5], [1.934, 0.948, 5.5], [1.934, 6.723, 5.5], [1.934, 12.498, 5.5], [3.841, 4.83, 5.501], [3.841, 10.606, 5.501], [3.841, 16.381, 5.501], [2.888, 2.888, 6.632], [2.888, 8.663, 6.632], [2.888, 14.438, 6.632], [0.0, 0.001, 6.638], [0.0, 5.776, 6.638], [0.0, 11.551, 6.638], [1.92, 4.808, 7.89], [1.92, 10.583, 7.89], [1.92, 16.358, 7.89], [4.807, 3.856, 7.889], [4.807, 9.631, 7.889], [4.807, 15.406, 7.889], [3.855, 0.968, 7.889], [3.855, 6.743, 7.889], [3.855, 12.519, 7.889], [0.968, 1.92, 7.89], [0.968, 7.696, 7.89], [0.968, 13.471, 7.89], [0.0, 0.0, 9.082], [0.0, 5.775, 9.082], [0.0, 11.55, 9.082], [2.888, 2.888, 9.082], [2.888, 8.663, 9.082], [2.888, 14.438, 9.082], [4.817, 1.924, 10.313], [4.808, 7.689, 10.375], [4.786, 13.475, 10.34], [0.985, 3.851, 10.338], [0.967, 9.638, 10.376], [0.959, 15.402, 10.313], [1.925, 0.965, 10.308], [1.938, 6.755, 10.361], [1.899, 12.528, 10.352], [3.877, 4.799, 10.355], [3.836, 10.57, 10.364], [3.848, 16.36, 10.311], [2.905, 2.851, 11.601], [2.886, 8.66, 11.766], [2.873, 14.47, 11.624], [5.774, -0.0, 11.556], [5.833, 5.735, 11.68], [5.72, 11.588, 11.677], [2.024, 4.757, 12.762], [1.833, 10.584, 12.86], [1.922, 16.396, 12.719], [4.81, 3.809, 12.824], [4.799, 9.65, 12.838], [4.83, 15.42, 12.726], [3.855, 0.937, 12.726], [3.944, 6.741, 12.859], [3.748, 12.554, 12.767], [0.942, 1.908, 12.722], [0.967, 7.68, 12.836], [0.952, 13.519, 12.806], [5.78, -0.001, 13.757], [5.916, 5.669, 13.486], [5.647, 11.653, 13.486], [2.853, 2.768, 13.766], [2.889, 8.664, 13.709], [2.912, 14.546, 13.732], [1.427, 8.782, 15.478], [4.426, 8.476, 15.432], [3.389, 10.824, 15.189], [2.107, 13.246, 15.415], [6.132, 11.098, 15.516], [4.84, 13.611, 15.15], [3.79, 16.276, 15.154], [2.023, 18.338, 15.122], [6.615, 15.67, 15.158], [4.898, 18.937, 15.192], [3.603, 21.387, 15.468], [2.323, 23.777, 15.108], [6.672, 21.018, 15.144], [5.411, 23.486, 15.527], [3.031, 7.825, 17.707], [5.95, 7.823, 17.776], [4.739, 10.244, 17.735], [3.554, 12.697, 17.668], [1.904, 10.389, 17.691], [6.35, 12.85, 17.706], [5.081, 15.234, 17.625], [3.725, 17.747, 17.621], [2.266, 15.238, 17.603], [6.56, 17.67, 17.599], [5.372, 20.267, 17.636], [4.201, 22.757, 17.823], [2.426, 20.081, 17.646], [7.174, 22.602, 17.604], [1.46, 8.607, 20.07], [4.347, 8.607, 20.07], [3.11, 11.082, 20.07], [1.872, 13.558, 20.07], [5.998, 11.082, 20.07], [4.76, 13.558, 20.07], [3.522, 16.033, 20.07], [2.285, 18.508, 20.07], [6.41, 16.033, 20.07], [5.172, 18.508, 20.07], [3.935, 20.983, 20.07], [2.697, 23.458, 20.07], [6.822, 20.983, 20.07], [5.585, 23.458, 20.07], [2.835, 7.782, 22.383], [5.722, 7.782, 22.383], [4.485, 10.257, 22.383], [3.247, 12.732, 22.383], [1.597, 10.257, 22.383], [6.135, 12.732, 22.383], [4.897, 15.208, 22.383], [3.66, 17.683, 22.383], [2.01, 15.208, 22.383], [6.548, 17.683, 22.383], [5.31, 20.158, 22.383], [4.072, 22.633, 22.383], [2.422, 20.158, 22.383], [6.96, 22.633, 22.383]]}, "structure_relaxed_by_DFT": {"cell_angstrom": [[5.775, 0.0, 0.0], [0.0, 17.326, 0.0], [0.0, 0.0, 27.883]], "elements": ["Ta", "Ta", "Ta", "Ta", "Ta", "Ta", "Ta", "Ta", "Ta", "Ta", "Ta", "Ta", "B", "B", "B", "B", "B", "B", "Ta", "Ta", "Ta", "Ta", "Ta", "Ta", "Ta", "Ta", "Ta", "Ta", "Ta", "Ta", "B", "B", "B", "B", "B", "B", "Ta", "Ta", "Ta", "Ta", "Ta", "Ta", "Ta", "Ta", "Ta", "Ta", "Ta", "Ta", "B", "B", "B", "B", "B", "B", "Ta", "Ta", "Ta", "Ta", "Ta", "Ta", "Ta", "Ta", "Ta", "Ta", "Ta", "Ta", "B", "B", "B", "B", "B", "B", "Ti", "Ti", "Ti", "Ti", "Ti", "Ti", "Ti", "Ti", "Ti", "Ti", "Ti", "Ti", "Ti", "Ti", "Ti", "Ti", "Ti", "Ti", "Ti", "Ti", "Ti", "Ti", "Ti", "Ti", "Ti", "Ti", "Ti", "Ti", "Ti", "Ti", "Ti", "Ti", "Ti", "Ti", "Ti", "Ti", "Ti", "Ti", "Ti", "Ti", "Ti", "Ti", "Ti", "Ti", "Ti", "Ti", "Ti", "Ti", "Ti", "Ti", "Ti", "Ti", "Ti", "Ti", "Ti", "Ti"], "positions_angstrom": [[4.829, 1.934, 5.5], [4.829, 7.709, 5.5], [4.829, 13.484, 5.5], [0.947, 3.842, 5.5], [0.947, 9.617, 5.5], [0.947, 15.392, 5.5], [1.934, 0.948, 5.5], [1.934, 6.723, 5.5], [1.934, 12.498, 5.5], [3.841, 4.83, 5.501], [3.841, 10.606, 5.501], [3.841, 16.381, 5.501], [2.888, 2.888, 6.632], [2.888, 8.663, 6.632], [2.888, 14.438, 6.632], [0.0, 0.001, 6.638], [0.0, 5.776, 6.638], [0.0, 11.551, 6.638], [1.92, 4.808, 7.89], [1.92, 10.583, 7.89], [1.92, 16.358, 7.89], [4.807, 3.856, 7.889], [4.807, 9.631, 7.889], [4.807, 15.406, 7.889], [3.855, 0.968, 7.889], [3.855, 6.743, 7.889], [3.855, 12.519, 7.889], [0.968, 1.92, 7.89], [0.968, 7.696, 7.89], [0.968, 13.471, 7.89], [0.0, 0.0, 9.082], [0.0, 5.775, 9.082], [0.0, 11.55, 9.082], [2.888, 2.888, 9.082], [2.888, 8.663, 9.082], [2.888, 14.438, 9.082], [4.815, 1.922, 10.289], [4.805, 7.692, 10.351], [4.789, 13.477, 10.321], [0.98, 3.852, 10.316], [0.967, 9.631, 10.347], [0.961, 15.4, 10.294], [1.924, 0.967, 10.286], [1.938, 6.753, 10.34], [1.904, 12.526, 10.326], [3.875, 4.804, 10.325], [3.836, 10.572, 10.34], [3.846, 16.357, 10.285], [2.891, 2.856, 11.517], [2.886, 8.66, 11.72], [2.884, 14.475, 11.58], [5.769, 0.006, 11.478], [5.83, 5.737, 11.632], [5.725, 11.589, 11.618], [2.009, 4.748, 12.747], [1.844, 10.593, 12.826], [1.912, 16.403, 12.688], [4.794, 3.801, 12.795], [4.798, 9.647, 12.804], [4.832, 15.438, 12.697], [3.848, 0.941, 12.696], [3.932, 6.723, 12.825], [3.766, 12.564, 12.753], [0.944, 1.904, 12.689], [0.97, 7.677, 12.823], [0.961, 13.524, 12.787], [5.776, 0.011, 13.748], [5.905, 5.647, 13.447], [5.648, 11.664, 13.44], [2.84, 2.764, 13.785], [2.891, 8.661, 13.679], [2.922, 14.565, 13.705], [1.422, 8.816, 15.449], [4.447, 8.482, 15.367], [3.416, 10.865, 15.127], [2.1, 13.277, 15.381], [6.116, 11.172, 15.478], [4.838, 13.646, 15.113], [3.771, 16.302, 15.109], [2.019, 18.339, 15.084], [6.587, 15.676, 15.115], [4.888, 18.967, 15.125], [3.638, 21.43, 15.402], [2.331, 23.784, 15.075], [6.664, 21.012, 15.095], [5.456, 23.518, 15.476], [3.077, 7.82, 17.638], [5.954, 7.793, 17.704], [4.751, 10.224, 17.656], [3.581, 12.692, 17.593], [1.93, 10.397, 17.611], [6.384, 12.876, 17.657], [5.104, 15.24, 17.589], [3.803, 17.756, 17.588], [2.327, 15.266, 17.511], [6.618, 17.655, 17.545], [5.462, 20.233, 17.566], [4.232, 22.715, 17.743], [2.497, 20.094, 17.598], [7.193, 22.571, 17.551], [1.456, 8.625, 20.003], [4.344, 8.625, 20.003], [3.106, 11.1, 20.003], [1.869, 13.575, 20.003], [5.994, 11.1, 20.003], [4.756, 13.575, 20.003], [3.519, 16.05, 20.003], [2.281, 18.525, 20.003], [6.406, 16.05, 20.003], [5.169, 18.525, 20.003], [3.931, 21.0, 20.003], [2.694, 23.475, 20.003], [6.819, 21.0, 20.003], [5.582, 23.475, 20.003], [2.831, 7.8, 22.316], [5.719, 7.8, 22.316], [4.481, 10.275, 22.316], [3.244, 12.75, 22.316], [1.594, 10.275, 22.316], [6.132, 12.75, 22.316], [4.894, 15.225, 22.316], [3.656, 17.7, 22.316], [2.006, 15.225, 22.316], [6.544, 17.7, 22.316], [5.306, 20.175, 22.316], [4.069, 22.65, 22.316], [2.419, 20.175, 22.316], [6.956, 22.65, 22.316]]}, "work_of_adhesion_is_capped": "The calculated work to part is larger than the metal's own work of cohesion, so the work of adhesion is the latter. The work to part is the interface's, and a margin of under about 0.1 J/m² doesn't settle which would break first.", "notes_on_the_results": {"warnings": ["The ceramic's top, from which the height is taken, is at its highest B, and 0.40 Å above the bare face's. Of the atoms in its outer 1 Å, 4 of 6 B have risen by 0.29 to 0.40 Å. The rest have kept their heights within 0.1 Å."]}, "run_times": ["search of a film's placings with PET-MAD (128 atoms): 110 s on 16 vCPUs (AMD EPYC).", "r²SCAN+rVV10 relaxation of a slab, 5 runs (56 to 128 atoms): 92 to 1,404 s each on 16 vCPUs (AMD EPYC, Intel Xeon)."]}